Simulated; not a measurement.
{"film": "amorphous In–Ga–Zn oxide (In:Ga:Zn = 5:1:6)", "defect": "one added H", "method": "Plane-wave PAW DFT in VASP 6.6.1, with the potentials In_d, Ga_d_GW, Zn, O and H, at 450 eV, in a periodic amorphous cell of about 72 metal atoms, made self-consistent at the one k-point (¼, ¼, ¼). Each run begins with a rough one in PBEsol, which in a charged cell gives a BRMIX warning, as it starts from neutral atoms. Every run is a single point at a structure that r²SCAN relaxed in our DFT code, in a cell that a learned potential had quenched. A defect's structure is a minimum from a search about one site. It needn't be the lowest there, nor its charge the stable one. The cell has one defect for about 100 O, and a uniform background cancels any charge. Its O are matched to the perfect film's by the least movement, which also names any vacant site, and a distance from the defect is from the nearest of that site and its H. r²SCAN and LAK are meta-GGAs, and HSE06 is a screened hybrid. A hyperfine coupling, as ESR or ENDOR sees it, is between the cell's one unpaired electron and a nucleus, with the atoms at rest, scalar relativity and no spin–orbit coupling. It has an isotropic (Fermi contact) part and a dipolar one, and its principal values include both. The core's polarisation is included for O, and left out for the metals. The nuclear g-factors are 5.586 for ¹H, −0.758 for ¹⁷O, 1.231 for ¹¹⁵In, 1.344 for ⁶⁹Ga and 0.350 for ⁶⁷Zn, from PySCF's table. An atom's spin is that within its own sphere, so the atoms' spins add up to less than one, and H's small sphere holds only about 37% of a neutral H atom's. The spread is the share of the atoms over which the spin lies, by the participation ratio of their spins' sizes. The pattern's standard deviation is that in field of all the ESR lines together, resolved splittings included, from the couplings of all the cell's In, Ga and H, taken as those isotopes, over all directions, at a g of 2 and in a much greater field. It isn't one line's width, and where one nucleus gives most of it, ESR may see separate lines. In, Ga and Zn count as bonded to O within 2.65, 2.35 and 2.5 Å, and to H within 2.45, 2.2 and 2.25, and H to O within 1.3.", "film's_making": "The film is modelled by 7 cubic, periodic and stoichiometric cells of 162 atoms, with no surface and no hydrogen of their own. A learned potential cooled each from a melt, at 10 K/ps from 1,900 to 700 K, at no pressure. 1 more of this film's cells was dropped for beginning to crystallise. r²SCAN relaxed the cells to zero pressure, though a cube keeps a shear stress of about 1 GPa, and aged them: it put a vacancy (neutral, and +2) or a proton at each O, or a hydride beside each metal atom, relaxed, undid that and relaxed again, and kept any form that was over 0.04 eV lower with no O–O or metal–metal bond. A wider search can still find lower ones. A sputtered or ALD film isn't made so, and its structure may differ.", "known_errors": "Such a form is almost never the stable one, and many sites have none. Of about 2,100, 99% lay over the mean of the two neighbouring charges in HSE06, and a neutral H atom by 1.7 to 3.2 eV. In eight small radicals in r²SCAN, each element's largest principal values were on average within 3% of those of PySCF with all electrons. In another, whose spin lies in a p orbital of O, r²SCAN's isotropic part there was 50% too large, and HSE06's 4%. At a Zn with spin in its d shell, the core's term that is left out can exceed the isotropic coupling. In six defects' cells in r²SCAN, four k-points moved the largest isotropic coupling by at most 3%, though in three the gap closed, so a larger cell, which wasn't tried, might not hold the electron so. LAK's and HSE06's values are at r²SCAN's structure, and would differ at their own. No second code has repeated a film.", "lab_check": "Against the largest principal values at ten nuclei, of interstitial Zn in ZnSe, H in CaF₂, muonium in MgO and the radicals ZnH, GaO and InO, HSE06's median miss was 5%, with eight within 30%, which passes our bars of 15% and three quarters. r²SCAN's was 5%, and LAK's 6%. But the only Ga and In among them, in GaO and InO, were 46 and 68% too small in HSE06, 30 and 44% in r²SCAN, and 10 and 12% in LAK. We found no measured coupling of a vacancy, or in a film.", "series": "Hyperfine couplings: added H atoms in amorphous In–Ga–Zn oxide (In:Ga:Zn = 5:1:6)", "cell": {"name": "cell 2, site 112", "atoms_with_no_defect": "In30 Ga6 Zn36 O90", "side_Å": 12.76, "film's_density_g/cm³": 6.14}, "charge": "0", "hydrogen_is": "H on metal", "about_this_form": ["This form is a minimum in r²SCAN, but not in HSE06. Relaxing it in HSE06 in our DFT code led to another structure, with a move of 2.0 Å and a formation energy about 1.9 eV lower, whose highest electron lies in the conduction band. All values here, HSE06's included, are at r²SCAN's structure."], "electrons": "one fewer than O²⁻, OH⁻, H⁻ and H₂ need, as with a neutral H atom or a hole on O", "spin's_spread": {"r²SCAN": 0.084, "LAK": 0.084, "HSE06": 0.062}, "atom_with_the_most_spin_in_its_sphere": {"r²SCAN": "O 87", "LAK": "O 87", "HSE06": "H 162"}, "nuclei,_which_are_any_H_and_the_atoms_with_the_most_spin_or_contact_density": [{"nucleus": "¹H of atom 162", "neighbours_(and_how_many_O_each_metal_has)": "Zn at 1.77 Å (3 O), Zn at 1.78 Å (5 O), Zn at 1.80 Å (5 O); nearest O at 2.40 and 2.46 Å", "spin_in_s,_p_and_d": {"r²SCAN": "0.108 0.000 0.000", "LAK": "0.105 0.000 0.000", "HSE06": "0.147 0.000 0.000"}, "isotropic_coupling_MHz": {"HSE06": 564}, "principal_values_MHz": {"HSE06": [563, 564, 566]}}, {"nucleus": "¹⁷O of atom 87", "neighbours_(and_how_many_O_each_metal_has)": "Zn at 1.94 Å (4 O), Zn at 2.07 Å (5 O), Zn at 2.15 Å (5 O), In at 2.19 Å (5 O)", "from_the_defect_Å": 2.54, "in_the_perfect_film": "Zn at 1.90 Å (4 O), Zn at 1.96 Å (4 O), Zn at 1.98 Å (5 O), Zn at 2.03 Å (4 O)", "moved_from_there_Å": 0.98, "spin_in_s,_p_and_d": {"r²SCAN": "0.004 0.114 0.000", "LAK": "0.004 0.118 0.000", "HSE06": "0.005 0.138 0.000"}, "isotropic_coupling_MHz": {"HSE06": -28.0}, "principal_values_MHz": {"HSE06": [-2.0, -2.2, -79.8]}}, {"nucleus": "¹⁷O of atom 113", "neighbours_(and_how_many_O_each_metal_has)": "Zn at 1.92 Å (4 O), Zn at 2.08 Å (5 O), Zn at 2.14 Å (5 O), In at 2.19 Å (6 O)", "from_the_defect_Å": 2.4, "in_the_perfect_film": "Zn at 1.92 Å (4 O), Zn at 1.99 Å (4 O), Zn at 2.13 Å (5 O), In at 2.18 Å (6 O)", "moved_from_there_Å": 0.03, "spin_in_s,_p_and_d": {"r²SCAN": "0.003 0.109 0.000", "LAK": "0.003 0.111 0.000", "HSE06": "0.004 0.130 0.000"}, "isotropic_coupling_MHz": {"HSE06": -22.2}, "principal_values_MHz": {"HSE06": [1.9, 2.5, -71.1]}}, {"nucleus": "⁶⁷Zn of atom 58", "neighbours": "O at 1.89, 1.89 and 1.92 Å; H at 1.77 Å; nearest metal Zn at 2.79 Å", "from_the_defect_Å": 1.77, "in_the_perfect_film": "O at 1.92, 1.93, 1.97 and 2.03 Å; nearest metal Zn at 2.86 Å", "moved_from_there_Å": 0.19, "spin_in_s,_p_and_d": {"r²SCAN": "-0.005 0.011 0.044", "LAK": "-0.005 0.010 0.045", "HSE06": "-0.007 0.014 0.042"}, "isotropic_coupling_MHz": {"HSE06": -34.9}, "principal_values_MHz": {"HSE06": [-22.0, -36.1, -46.6]}}, {"nucleus": "⁶⁷Zn of atom 55", "neighbours": "O at 1.89, 2.04, 2.15, 2.19 and 2.47 Å; H at 1.78 Å; nearest metal Zn at 2.50 Å", "from_the_defect_Å": 1.78, "in_the_perfect_film": "O at 1.93, 1.96, 2.00 and 2.02 Å; nearest metal Zn at 2.71 Å", "moved_from_there_Å": 0.23, "spin_in_s,_p_and_d": {"r²SCAN": "-0.004 -0.006 0.060", "LAK": "-0.004 -0.006 0.063", "HSE06": "-0.006 -0.006 0.054"}, "isotropic_coupling_MHz": {"HSE06": -26.2}, "principal_values_MHz": {"HSE06": [-13.9, -28.6, -36.1]}}, {"nucleus": "⁶⁷Zn of atom 69", "neighbours": "O at 1.99, 1.99, 2.07, 2.14 and 2.31 Å; H at 1.80 Å; nearest metal Zn at 2.50 Å", "from_the_defect_Å": 1.8, "in_the_perfect_film": "O at 1.90, 1.99, 1.99 and 1.99 Å; nearest metal Zn at 2.60 Å", "moved_from_there_Å": 0.22, "spin_in_s,_p_and_d": {"r²SCAN": "-0.007 -0.006 0.049", "LAK": "-0.007 -0.006 0.050", "HSE06": "-0.010 -0.008 0.048"}, "isotropic_coupling_MHz": {"HSE06": -43.0}, "principal_values_MHz": {"HSE06": [-34.8, -41.0, -53.0]}}, {"nucleus": "¹¹⁵In of atom 16", "neighbours": "O at 2.18, 2.19, 2.21, 2.24 and 2.26 Å; nearest metal Zn at 3.16 Å", "from_the_defect_Å": 4.48, "in_the_perfect_film": "O at 2.13, 2.14, 2.17, 2.19 and 2.54 Å; nearest metal In at 3.28 Å", "moved_from_there_Å": 0.26, "spin_in_s,_p_and_d": {"r²SCAN": "-0.002 0.000 0.001", "LAK": "-0.002 0.000 0.001", "HSE06": "-0.003 0.000 0.001"}, "isotropic_coupling_MHz": {"HSE06": -77.4}, "principal_values_MHz": {"HSE06": [-74.1, -78.8, -79.2]}}], "ESR_pattern's_standard_deviation_mT": {"whole": {"r²SCAN": 10.9, "LAK": 11.2, "HSE06": 14.3}, "without_the_nucleus_that_adds_most": {"r²SCAN": 7.9, "LAK": 8.4, "HSE06": 10.1}}, "run_times": ["r²SCAN single point with spin, and hyperfine couplings, in VASP (163 atoms): 2,331 s on 16 vCPUs (Intel Xeon).", "LAK single point with spin, and hyperfine couplings, in VASP (163 atoms): 3,578 s on 16 vCPUs (Intel Xeon).", "HSE06 single point with spin, and hyperfine couplings, in VASP (163 atoms): 4,489 s on 32 vCPUs (AMD EPYC)."]}